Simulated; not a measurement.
{"formula": "BaGa2Ge2O8", "space_group": "P2_1/c", "property": "point defect", "of": {"defect": "Si on Ga's site", "site": ["Ga", "4e", 0.0712, 0.6919, 0.0615]}, "method": {"name": "r²SCAN supercell at one k-point, searched from several starting structures in PBEsol, corrected for its size, and set against HSE06's band edges", "program": "VASP 6.6.1, with our DFT code for the band edges and the permittivity, and pydefect 0.10.1 for the correction", "known_error": "Twenty donors' levels were 0.15 eV from measured ones on average, but the seven deeper than 0.1 eV were 0.4 off and the worst 1.4; formation energies were 0.5 eV off for Schottky and Frenkel pairs, nearly all in halides, and a like calculation of neutral oxygen vacancies was 0.8 eV off."}, "notes": ["Charges from +1 to −1 were calculated, in a supercell of 104 atoms whose images lie 12.8 Å apart. There, at one mean-value k-point, away from Γ, VASP relaxed twelve defect structures with PBEsol, and then, with r²SCAN, the best at each charge that the defect held. A relaxation stops, often at its first step in the second functional, once it is predicted to gain under 4 meV more in the first or 8 meV in the second, and that gain is counted. One that runs out of steps may have up to 50 meV left. The size correction (after Kumagai and Oba) uses a static permittivity of 7.1 to 7.3 by axis. Of two sites it is on the one that is lowest at a charge of +1, by 0.01 eV in PBEsol. Its other charges were started only there, and on another site its levels may differ.", "The remaining notes are on the crystal's structure and ground state.", "The gap in r²SCAN is typically 20 to 30% too narrow, by our tests."], "caution": "Some of these results are doubtful; see the notes after them.", "structure": {"cell": {"a": 8.794, "b": 9.954, "c": 9.372, "beta": 90.32}, "sites": [["Ba", "4e", 0.2499, 0.0879, 0.1087], ["Ga", "4e", 0.0712, 0.6919, 0.0615], ["Ga", "4e", 0.4328, 0.0798, 0.7288], ["Ge", "4e", 0.0628, 0.0835, 0.7355], ["Ge", "4e", 0.4386, 0.6961, 0.065], ["O", "4e", 0.006, 0.0771, 0.3027], ["O", "4e", 0.0587, 0.6336, 0.6257], ["O", "4e", 0.0629, 0.1916, 0.5898], ["O", "4e", 0.2447, 0.0879, 0.8137], ["O", "4e", 0.2609, 0.6433, 0.0065], ["O", "4e", 0.4297, 0.1906, 0.5746], ["O", "4e", 0.4411, 0.6363, 0.624], ["O", "4e", 0.4928, 0.0896, 0.2992]], "relaxed_in": "r²SCAN", "starting_structure": "a measured one from the Crystallography Open Database"}, "values": {"host_band_gap_eV": 5.32, "stable_charges": null, "transition_levels": [{"charges": "+1/0", "above_valence_band_eV": null, "below_conduction_band_eV": null}, {"charges": "0/-1", "above_valence_band_eV": null, "below_conduction_band_eV": null}], "formation_energy_with_fermi_level_at_valence_band_top_eV": {"+1": -3.44, "0": null, "-1": 6.28}, "formation_energy_with_fermi_level_in_mid_gap_eV": -0.78, "growth_for_these_energies": {"favours_the_defect": "most", "chemical_potentials_from_elements_at_0_K_eV": {"Si": -3.74, "Ga": -1.11}, "in_equilibrium_with": ["elemental Ge", "solid BaGe₄O₉ from the Materials Project", "solid BaGeO₃ from OQMD", "solid BaGa₂Si₂O₈ (structure by analogy)"]}, "unpaired_electrons": {"+1": 0, "0": 1, "-1": 0}}, "ground_state": {"method": "r²SCAN", "program": "our DFT code", "energy_above_hull_meV_per_atom": 0, "magnetic_order": "none"}, "notes_on_the_results": {"notes": ["Aligned by the mean electrostatic potential, HSE06's valence-band top lies 0.83 eV below r²SCAN's, and its conduction-band bottom 0.38 eV above r²SCAN's, whose gap is 4.11 eV with the supercell's settings. Unless it is said below, a deep level stays put while those edges move, so its depth changes by that edge's shift.", "The charges' crossing (+1/−1) lies 4.86 eV above the valence-band top.", "At a charge of +1, it has 4 O at 1.63 Å, where Ga had 4 O at 1.81 to 1.84 Å. At a charge of −1, it has 4 O at 1.64 Å, where Ga had 4 O at 1.81 to 1.84 Å, and lies 0.4 Å off the site, and one O atom has moved 1.3 Å off its site. At a charge of 0 the defect has the localised electron. 35% of its orbital is on one Ge, with 52% in all on three O nearby. The Ge's 4 bonds to O, of 1.75 to 1.79 Å, lengthen by between 0.07 and 0.16 Å. The Ge moves 0.33 Å relative to those neighbours.", "The following capture's numbers are only for information, and aren't settled, since the energy of one of its two charges isn't. At a charge of 0 the defect can capture a hole from the valence-band top, which frees 4.70 eV. The atoms then move, by 4.9 amu^½ Å in mass-weighted distance, and give 2.23 eV to phonons, so the emission peaks at 2.47 eV. Of that relaxation, 0.34 eV is the correction for the cell's size, mostly for the ions' polarisation beyond it. The motion and its forces are only those within the cell. By the forces that set off that motion, the phonons' mean energy is 55 meV, and so the Huang–Rhys factor is 41. That makes the band 0.82 eV wide at half its height in the cold, and 0.93 eV at 300 K. The two states' parabolas cross 0.69 eV up, which is the classical barrier to capture without light. Any error in HSE06's gap passes into these energies.", "At a charge of −1 the extra electrons spread widely from each of the search's usual starting structures that settled in PBEsol, whose conduction band lies too low. So four distorted starting structures were relaxed again at a k-point where that band lies 0.49 eV higher. The lowest structure that kept those electrons localised was relaxed in r²SCAN at the usual k-point, and kept them there too.", "At a charge of 0 the electron is loosely trapped. In our tests such ones came out up to 1.1 eV deeper than in HSE06, so that charge's energy and levels aren't settled.", "These numbers aren't settled, and are only for information. The charges that came out stable are +1, 0 and −1. With the Fermi level at the valence-band top, the formation energy came out at 1.26 eV at a charge of 0. A localised carrier's energy is from an orbital of the distorted cell without it, and moves with its band edge from r²SCAN to HSE06. Counted from the valence-band top, the runs put the level (+1/0) at 4.70 eV and the level (0/−1) at 5.03 eV.", "O₂ is taken as no richer than at 1000 K and 1 bar, and all else is at 0 K. With the Fermi level less than 3.44 eV above the valence-band top its energy is below zero, so it would form until it had pushed the Fermi level back.", "Only the nearest neighbours are listed, so longer bonds may be left out. HSE06 often makes so wide a gap too narrow, by a few tenths of an eV or, in the widest, by over 2 eV, so levels may lie further from one edge or both than is given, and one just inside the true gap may be missed. The edges' error also passes into the formation energies of charged states, and of those with a shallow or localised carrier.", "The remaining notes are on the crystal's structure and ground state.", "An estimate puts this formula's other structure higher. It rests on a stored DFT result in our DFT code's r²SCAN+rVV10, shifted by a fit to the scale of our DFT code's r²SCAN. Only the shift depends on a structure that a learned potential relaxed."]}, "run_times": {"this_property": ["Our DFT code, r²SCAN single point (52 atoms, 16 k-points): 18 s on 16 vCPUs (AMD EPYC).", "Our DFT code, HSE06 single point with band energies (52 atoms, 8 k-points, bands at 1 k-point): 3.6 min on 32 vCPUs (AMD EPYC).", "Our DFT code, r²SCAN single point with band energies (52 atoms, 24 k-points, bands at 4 k-points): 23 s on 16 vCPUs (AMD EPYC).", "Our DFT code, r²SCAN DFPT Γ-point phonons, permittivity and Born charges with their ground state (52 atoms, 16 k-points, further k-points of its own for the field's response): 4.8 min on 16 vCPUs (AMD EPYC).", "pydefect, finite-size charge corrections, 16 runs: 2 to 3 s each on 4 vCPUs (AMD EPYC), summing to 40 s.", "Its runs, timed or not, include those on the perfect crystal, and any on an element, but not those behind its hull of competing phases."]}}